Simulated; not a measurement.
{"formula": "Na3B20", "space_group": "Cmmm", "property": "Raman spectrum", "method": {"name": "harmonic modes at Γ, from force constants by perturbation theory in r²SCAN", "program": "The DFT code, with our own scripts for the modes and their symmetries", "known_error": "In our tests on 8 metals, half of 23 measured Raman lines were met within 2.1%, but three were 13 to 15% off."}, "notes": ["Only a few kinds of bond are examined in naming a mode's motion, so it may also stretch others.", "The lines' areas aren't calculated.", "The k-points can move a metal's low modes far: in our tests a denser mesh raised one by half in one metal, and made a large imaginary one real in another."], "caution": "Some of these results are doubtful; see the notes after them.", "values": {"lines_allowed_by_symmetry": 33, "strongest_line_cm-1": null, "strongest_line_percent_of_area": null, "strongest_line_efficiency_1e-9_per_cm_per_sr": null, "total_efficiency_1e-9_per_cm_per_sr": null, "lines": [{"frequency_cm-1": 142, "symmetry": "B1g", "kinetic_energy_and_motion": "Na 99%"}, {"frequency_cm-1": 176, "symmetry": "B3g", "kinetic_energy_and_motion": "Na 82%, B 18%"}, {"frequency_cm-1": 203, "symmetry": "Ag", "kinetic_energy_and_motion": "Na 100%"}, {"frequency_cm-1": 235, "symmetry": "B3g", "kinetic_energy_and_motion": "B 83%, Na 17%"}, {"frequency_cm-1": 298, "symmetry": "B1g", "kinetic_energy_and_motion": "B 99%"}, {"frequency_cm-1": 371, "symmetry": "B2g", "kinetic_energy_and_motion": "B 100%"}, {"frequency_cm-1": 375, "symmetry": "B3g", "kinetic_energy_and_motion": "B 99%"}, {"frequency_cm-1": 395, "symmetry": "B1g", "kinetic_energy_and_motion": "B 100%"}, {"frequency_cm-1": 407, "symmetry": "Ag", "kinetic_energy_and_motion": "B 100%"}, {"frequency_cm-1": 463, "symmetry": "B2g", "kinetic_energy_and_motion": "B 100%"}, {"frequency_cm-1": 478, "symmetry": "B3g", "kinetic_energy_and_motion": "B 100%"}, {"frequency_cm-1": 539, "symmetry": "Ag", "kinetic_energy_and_motion": "B 100%"}, {"frequency_cm-1": 559, "symmetry": "B1g", "kinetic_energy_and_motion": "B 100%"}, {"frequency_cm-1": 599, "symmetry": "B2g", "kinetic_energy_and_motion": "B 100%"}, {"frequency_cm-1": 601, "symmetry": "B3g", "kinetic_energy_and_motion": "B 100%"}, {"frequency_cm-1": 627, "symmetry": "Ag", "kinetic_energy_and_motion": "B 100%"}, {"frequency_cm-1": 628, "symmetry": "B3g", "kinetic_energy_and_motion": "B 100%"}, {"frequency_cm-1": 643, "symmetry": "B1g", "kinetic_energy_and_motion": "B 100%; stretches B–B"}, {"frequency_cm-1": 646, "symmetry": "Ag", "kinetic_energy_and_motion": "B 100%"}, {"frequency_cm-1": 661, "symmetry": "B2g", "kinetic_energy_and_motion": "B 100%"}, {"frequency_cm-1": 740, "symmetry": "B1g", "kinetic_energy_and_motion": "B 100%"}, {"frequency_cm-1": 742, "symmetry": "B2g", "kinetic_energy_and_motion": "B 100%"}, {"frequency_cm-1": 759, "symmetry": "B3g", "kinetic_energy_and_motion": "B 100%"}, {"frequency_cm-1": 801, "symmetry": "B3g", "kinetic_energy_and_motion": "B 100%; stretches B–B"}, {"frequency_cm-1": 894, "symmetry": "Ag", "kinetic_energy_and_motion": "B 100%; stretches B–B"}, {"frequency_cm-1": 928, "symmetry": "B1g", "kinetic_energy_and_motion": "B 100%; stretches B–B"}, {"frequency_cm-1": 1005, "symmetry": "Ag", "kinetic_energy_and_motion": "B 100%; stretches B–B"}, {"frequency_cm-1": 1059, "symmetry": "Ag", "kinetic_energy_and_motion": "B 100%; stretches B–B"}, {"frequency_cm-1": 1094, "symmetry": "Ag", "kinetic_energy_and_motion": "B 100%; stretches B–B"}, {"frequency_cm-1": 1121, "symmetry": "B1g", "kinetic_energy_and_motion": "B 100%; stretches B–B"}, {"frequency_cm-1": 1159, "symmetry": "Ag", "kinetic_energy_and_motion": "B 100%; stretches B–B"}, {"frequency_cm-1": 1180, "symmetry": "B1g", "kinetic_energy_and_motion": "B 100%; stretches B–B"}, {"frequency_cm-1": 1265, "symmetry": "Ag", "kinetic_energy_and_motion": "B 100%; stretches B–B"}], "optical_modes_by_where_symmetry_allows_them": {"Raman": "11Ag + 9B1g + 5B2g + 8B3g", "infrared": "8B1u + 11B2u + 10B3u", "neither Raman nor infrared": "4Au"}}, "structure": {"cell": {"a": 5.677, "b": 18.62, "c": 4.128}, "sites": [["Na", "2a", 0, 0, 0], ["Na", "4i", 0, 0.3637, 0], ["B", "4j", 0, 0.2559, 0.5], ["B", "4l", 0, 0.5, 0.2011], ["B", "8n", 0, 0.1741, 0.208], ["B", "8q", 0.15, 0.1153, 0.5], ["B", "8q", 0.1557, 0.453, 0.5], ["B", "8q", 0.2289, 0.2024, 0.5]], "relaxed_in": "r²SCAN", "starting_structure": "a measured one from the Crystallography Open Database"}, "ground_state": {"method": "r²SCAN", "program": "dft", "energy_above_hull_meV_per_atom": 0, "magnetic_order": "none"}, "notes_on_the_results": {"notes": ["In r²SCAN the crystal has no gap, so any laser would be in resonance.", "A separate calculation of its harmonic spectrum, by frozen waves, found no imaginary mode at its own wavevectors."]}, "run_times": {"this_property": ["r²SCAN DFPT Γ-point phonons with their ground state (23 atoms, 432 k-points): 15 min on 16 vCPUs (AMD EPYC)."]}}